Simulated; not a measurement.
{"formula": "C6H12MnN8O2", "space_group": "C2/c", "property": "dielectric response", "method": {"name": "r²SCAN+rVV10 finite displacements for the vibrations and the Born charges, by forces and Berry phases, and HSE06 perturbation theory for the electronic permittivity, at 0 K, in its magnetic order", "program": "dft", "known_error": "In our tests of this method on magnetic insulators in which HSE06 gave a value, most of them with a U, the electronic permittivity was typically 5% from the measured one (12 crystals, whose mean errors reached 10%), and the static one typically 7% (15, many measured at room temperature, whose mean errors reached 21%), but no tested crystal was molecular or hydrogen-bonded or was made of layers or chains."}, "notes": ["Perturbation theory here doesn't take r²SCAN with spin, so the electronic permittivity is HSE06's, on the same structure.", "Harmonic stretches of bonds to H lie several per cent above the real ones.", "Any group that turns in the real crystal, and would add to the static permittivity, is held here in one orientation.", "The indices and the reflectance, at normal incidence, hold well below the gap and above the vibrations, and the polarisability is by Clausius and Mossotti's relation. A single permittivity is a mean over directions, and the single index and the reflectance follow from the mean electronic permittivity. The principal indices are listed lowest first, and the birefringence is their spread.", "Tensors have x along a and y in the plane of a and b, and a Born tensor is that of the atom at its site's listed position, with a row for each direction of the field. An element's sites are numbered in the structure's order.", "The listed frequencies are harmonic, at Γ and transverse, with each degenerate set given once. Stability away from Γ wasn't calculated.", "The remaining notes are on the crystal's structure and ground state.", "r²SCAN makes azides too stable beside N₂. So an azide can seem stable though the real one would release energy by giving off N₂.", "Without a U, the gap in r²SCAN+rVV10 of a compound with moments on an open d shell can be several times too narrow.", "r²SCAN+rVV10 can choose the wrong magnetic order, or give one to a crystal that really has none."], "caution": "Some of these results are doubtful; see the notes after them.", "values": {"static_permittivity": 4.39, "electronic_permittivity": 2.77, "ionic_permittivity": 1.61, "refractive_index": 1.67, "principal_refractive_indices": [1.499, 1.65, 1.831], "birefringence": 0.332, "reflectance_below_the_gap": 0.062, "electronic_polarisability_Å3_per_formula_unit": 24.3, "static_permittivity_tensor": [[3.79, 0, 0.13], [0, 5.42, 0], [0.13, 0, 3.95]], "electronic_permittivity_tensor": [[2.47, 0, 0.24], [0, 3.35, 0], [0.24, 0, 2.5]], "born_charges_e": [{"site": "Mn", "mean": 2.56, "tensor": [[2.22, 0.47, 0.1], [-0.49, 2.97, -0.82], [-0.13, 0.54, 2.49]]}, {"site": "C1", "mean": 0.09, "tensor": [[0.13, -0.07, 0.05], [0.54, 0.09, 0.26], [0.06, -0.03, 0.05]]}, {"site": "C2", "mean": 0.28, "tensor": [[0.19, 0.35, 0.01], [0.91, 0.45, 0.35], [-0.01, 0.13, 0.2]]}, {"site": "C3", "mean": -0.13, "tensor": [[-0.07, -0.25, 0.09], [-0.26, -0.34, 0.17], [-0.04, 0.02, 0.01]]}, {"site": "O", "mean": -1.37, "tensor": [[-1.58, -0.16, -0.28], [0.05, -1.45, 0.44], [-0.25, 0.09, -1.08]]}, {"site": "N1", "mean": -0.48, "tensor": [[-0.67, 0.18, -0.29], [-0.06, -0.24, 0], [-0.24, 0.11, -0.52]]}, {"site": "N2", "mean": -1.3, "tensor": [[-0.62, -0.36, -0.14], [-0.27, -2.43, -0.83], [-0.08, -1.19, -0.85]]}, {"site": "N3", "mean": 1.4, "tensor": [[0, -0.57, 0.18], [-0.94, 3.48, -1.79], [0.42, -1.84, 0.73]]}, {"site": "N4", "mean": -1.46, "tensor": [[-0.46, 0.01, -0.19], [0.45, -2.71, 1.07], [-0.36, 0.73, -1.21]]}, {"site": "H1", "mean": 0.01, "tensor": [[-0.03, 0.05, 0.03], [0.08, 0.03, -0.19], [0.09, -0.11, 0.04]]}, {"site": "H2", "mean": 0.08, "tensor": [[0.12, -0.01, -0.02], [-0.04, -0.01, -0.04], [-0.02, -0.01, 0.14]]}, {"site": "H3", "mean": 0.13, "tensor": [[0.24, 0.03, -0.07], [0.05, 0.16, -0.02], [0, 0.02, -0.01]]}, {"site": "H4", "mean": 0.06, "tensor": [[0.06, 0.08, -0.07], [0.04, 0.05, 0], [-0.04, 0.07, 0.07]]}, {"site": "H5", "mean": 0.73, "tensor": [[1.2, 0, 0.63], [0.06, 0.22, -0.03], [0.52, 0.01, 0.75]]}, {"site": "H6", "mean": 0.68, "tensor": [[0.37, 0.23, 0.03], [0.35, 1.22, 0.41], [0.03, 0.25, 0.43]]}], "infrared_active_frequencies_cm-1": [50, 55, 58, 68, 86, 97, 105, 106, 118, 133, 136, 142, 153, 158, 162, 170, 181, 196, 196, 212, 224, 242, 255, 272, 278, 295, 302, 319, 407, 411, 446, 463, 523, 550, 619, 622, 623, 626, 635, 661, 683, 758, 763, 786, 792, 853, 857, 880, 900, 981, 988, 1005, 1015, 1057, 1103, 1197, 1257, 1288, 1292, 1364, 1364, 1394, 1397, 1423, 1431, 1445, 1451, 1467, 1492, 1573, 1605, 1677, 1679, 2127, 2138, 3012, 3012, 3070, 3074, 3121, 3132, 3136, 3154, 3156, 3158, 3352, 3354], "permittivity_that_each_adds": [0.01, 0.03, 0.05, 0.02, 0.0, 0.01, 0.05, 0.0, 0.07, 0.09, 0.03, 0.0, 0.01, 0.12, 0.13, 0.01, 0.09, 0.22, 0.01, 0.03, 0.0, 0.04, 0.11, 0.04, 0.0, 0.03, 0.08, 0.0, 0.01, 0.04, 0.0, 0.0, 0.0, 0.0, 0.0, 0.02, 0.0, 0.02, 0.0, 0.03, 0.0, 0.0, 0.0, 0.0, 0.03, 0.0, 0.01, 0.0, 0.0, 0.0, 0.0, 0.0, 0.0, 0.0, 0.0, 0.0, 0.0, 0.0, 0.0, 0.0, 0.0, 0.0, 0.0, 0.0, 0.0, 0.0, 0.0, 0.0, 0.0, 0.0, 0.0, 0.0, 0.0, 0.06, 0.01, 0.0, 0.0, 0.0, 0.0, 0.02, 0.01, 0.0, 0.0, 0.0, 0.0, 0.02, 0.0], "other_optical_frequencies_cm-1": [45, 55, 58, 58, 70, 81, 82, 107, 117, 123, 144, 154, 163, 164, 179, 191, 207, 208, 224, 234, 249, 259, 301, 306, 319, 364, 372, 445, 458, 523, 550, 618, 620, 623, 633, 640, 664, 686, 761, 768, 777, 799, 844, 860, 882, 900, 981, 985, 1005, 1020, 1056, 1103, 1196, 1254, 1291, 1295, 1364, 1366, 1392, 1393, 1424, 1434, 1447, 1448, 1460, 1491, 1575, 1606, 1676, 1681, 2118, 2161, 3010, 3013, 3069, 3074, 3124, 3134, 3142, 3156, 3156, 3165, 3352, 3353], "highest_polar_longitudinal_frequency_cm-1": 3381}, "structure": {"cell": {"a": 20.08, "b": 7.635, "c": 7.156, "beta": 92.66}, "sites": [["Mn", "4c", 0.25, 0.25, 0], ["C", "8f", 0.0315, 0.1973, 0.7932], ["C", "8f", 0.0325, 0.1036, 0.2922], ["C", "8f", 0.0693, 0.2695, 0.3323], ["O", "8f", 0.1757, 0.064, 0.0626], ["N", "8f", 0.0629, 0.0472, 0.835], ["N", "8f", 0.1824, 0.4668, 0.0641], ["N", "8f", 0.1964, 0.4001, 0.6365], ["N", "8f", 0.2093, 0.265, 0.7097], ["H", "8f", 0.0387, 0.364, 0.4045], ["H", "8f", 0.0582, 0.3175, 0.8293], ["H", "8f", 0.0846, 0.3307, 0.2026], ["H", "8f", 0.1147, 0.2439, 0.4165], ["H", "8f", 0.1368, 0.0513, 0.9727], ["H", "8f", 0.1875, 0.0532, 0.6102]], "relaxed_in": "r²SCAN+rVV10", "starting_structure": "a measured one from the Crystallography Open Database"}, "ground_state": {"method": "r²SCAN+rVV10", "program": "dft", "energy_above_hull_meV_per_atom": 247, "magnetic_order": "antiferromagnetic"}, "notes_on_the_results": {"notes": ["Light that passes straight through the layers has indices of 1.567 and 1.831, which differ by 0.265.", "For a field straight across the layers the static permittivity is 3.81. Of the 1.61 that the ions add to the mean permittivity, 0.22 comes from the vibration at 196 cm⁻¹ (kinetic energy 50% N, 35% Mn and 11% O). The lowest vibration that adds 0.1 or more is at 158 cm⁻¹ (44% Mn, 33% N and 14% O), and adds 0.12. The polar vibrations' mean frequency, weighted by what each adds and taken over inverse squares, is 158 cm⁻¹. That leaves out those under 58 cm⁻¹, which together add only 0.04.", "The lowest optical vibration's kinetic energy is 56% C, 20% N and 19% H, and the highest one's 94% H.", "The lowest vibration at Γ, at 45 cm⁻¹, is too near zero to tell whether the crystal would distort.", "Where the gap without exact exchange is narrow or closed, as it is here, HSE06's electronic permittivity can be far off.", "The structure's symmetry forbids piezoelectricity.", "For comparison, the crystal was relaxed again and calculated wholly in PBEsol, with a U of 3.9 eV on Mn, without dispersion forces. Its volume there is 6.6% larger. Its gap on the k-mesh is then 1.80 eV. That gives a mean electronic permittivity of 2.83 and a static one of 4.66, with the lowest vibration at 32 cm⁻¹. That relaxation, and any run in PBEsol with phonons or Berry phases, count in this record's times, but not in its values.", "The remaining notes are on the crystal's structure and ground state.", "Its volume ends 7% smaller than in the measured structure from which it began. The calculation leaves out thermal and zero-point expansion."]}, "run_times": {"this_property": ["r²SCAN+rVV10 finite-difference Γ-point phonons with their ground state, 2 runs (58 atoms, spin-polarised): 68 min (48 k-points) and 3.4 h (192 k-points) on 16 vCPUs (AMD EPYC).", "r²SCAN+rVV10 single point with Berry-phase polarisation, 88 runs (58 atoms, 150 k-points, spin-polarised): 68 s to 4.3 min each on 16 vCPUs, summing to 3.0 h.", "HSE06 single point (58 atoms, 15 k-points, spin-polarised): 68 s on 16 vCPUs (AMD EPYC).", "HSE06 DFPT permittivity and Born charges with their ground state (58 atoms, 15 k-points, further k-points of its own for the field's response, spin-polarised): 12 min on 32 vCPUs (AMD EPYC).", "PBEsol+U single point (58 atoms, 24 k-points, spin-polarised): 13 s on 16 vCPUs (AMD EPYC).", "PBEsol+U relaxation, 3 runs (58 atoms, spin-polarised): from 13 s (15 k-points, 2 steps) to 76 s (24 k-points, 15 steps) on 16 vCPUs (AMD EPYC), summing to 2.0 min.", "PBEsol+U single point with band energies, 2 runs (58 atoms, 75 k-points, spin-polarised): 66 s (bands at 101 k-points) and 77 s (bands at 83 k-points) on 16 vCPUs (AMD EPYC).", "PBEsol+U DFPT Γ-point phonons, permittivity and Born charges with their ground state (58 atoms, 36 k-points, further k-points of its own for the field's response, spin-polarised): 62 min on 16 vCPUs (Intel Xeon).", "Together these used 145 vCPU-hours."]}}